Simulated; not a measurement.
{"formula": "CaMnTeO6", "space_group": "P312", "property": "magnetic ground state among collinear orders", "method": {"name": "r²SCAN+U (U = 1.7 eV on Mn)", "program": "dft", "known_error": "On oxides and halides with a U in our tests, it told rightly whether a magnet has a net moment or is an antiferromagnet in 158 of 184, missed measured ordered moments by 0.3 μB on average, and gave an order to 10 of 11 that really have none. Its competing phases and elements may have used one too. Put on one zero, their energies agreed within 0.13 meV per atom in nine of ten, but about one magnetic run in fifty ended in another state."}, "notes": ["The moments are spins alone, and a site's is that within a sphere whose radius is about 0.4 of its atom's shortest bond.", "The values with spin–orbit coupling rest on a further run, with no atom moved and the spins started along c. All the others leave it out.", "In our tests on oxides, the gap in r²SCAN with a U missed measured ones by 0.5 eV on average, and was about as often too wide as too narrow."], "caution": "Some of these results are doubtful; see the notes after them.", "structure": {"cell": {"a": 5.051, "c": 5.057}, "sites": [["Ca", "1a", 0, 0, 0], ["Mn", "1d", "1/3", "2/3", 0.5], ["Te", "1f", "2/3", "1/3", 0.5], ["O", "6l", 0.0031, 0.3732, 0.7099]], "relaxed_in": "r²SCAN+U (U = 1.7 eV on Mn)", "starting_structure": "a calculated one, made by putting other elements into a structure from the Materials Project or the Crystallography Open Database and relaxing it with the learned potential PET-OMat"}, "values": {"magnetic_order": "antiferromagnetic", "kind_of_order_is_decided_in_this_method": true, "net_moment_μB_per_formula_unit": 0.0, "site_moments_μB": {"Mn": [2.61, -2.61]}, "with_spin_orbit": {"sizes_of_spin_moments_μB": {"Mn": 2.61}}, "without_it_on_the_same_k_points": {"sizes_of_spin_moments_μB": {"Mn": 2.61}}, "list_of_orders": [{"order": "the ground state's order (spins opposed in 5/8 of the Mn–Mn pairs at 5.05 Å)", "energy_meV_per_magnetic_atom": -1.4}, {"order": "spins opposed in 3/4 of the Mn–Mn pairs at 5.05 Å", "energy_meV_per_magnetic_atom": -1.3}, {"order": "spins opposed in half of the Mn–Mn pairs at 5.05 Å", "energy_meV_per_magnetic_atom": -1.2}, {"order": "spins opposed in 1/4 of the Mn–Mn pairs at 5.05 Å", "energy_meV_per_magnetic_atom": -0.3}, {"order": "parallel spins", "energy_meV_per_magnetic_atom": 0}]}, "ground_state": {"method": "r²SCAN+U", "program": "dft", "energy_above_hull_meV_per_atom": 0}, "notes_on_the_results": {"notes": ["By their coarse meshes of k-points, the list's energies can be several meV off.", "Spins are opposed in 5/8 of the Mn–Mn pairs at 5.05 Å and in half at 7.15 Å. The spins form (1 1 −1) layers 2.3 Å apart, two up and two down.", "This is the lowest state found from six collinear starts. The list's distances and energies, per Mn, are from rougher runs with fewer k-points, on the structure relaxed from parallel spins. With the full k-points, and relaxed only where that promised a gain, this state lies 1.3 meV per Mn below parallel spins. Relaxing this order promised next to no gain, so its structure is the one to which the parallel start relaxed. The list leaves out the state without moments, which lies at +3326."]}}